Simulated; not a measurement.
{"formula": "Ti2GaAl5", "space_group": "Pbam", "property": "electric field gradients and quadrupole couplings", "method": {"name": "r²SCAN", "program": "dft", "known_error": "In our tests on 74 crystals, 83 quadrupole couplings of various elements lay typically 10% from the measured ones, and within 25% four times in five, though small ones can be far off."}, "notes": ["The gradients are for atoms at rest. Vzz is the tensor's principal value of largest size. A coupling is the size of eQVzz/h, for the isotope's tabulated quadrupole moment Q (Stone, IAEA, INDC(NDS)-0833, 2021). A site's number counts its element's sites in the structure's order."], "caution": "Some of these results are doubtful; see the notes after them.", "values": {"sites": {"Ti": {"Vzz_1e21_V_per_m2": -0.56, "asymmetry": 0.1, "isotope": "49Ti", "quadrupole_coupling_size_MHz": 3.34, "highest_NQR_line_MHz": 0.715}, "Ga": {"Vzz_1e21_V_per_m2": 4.97, "asymmetry": 0.03, "isotope": "69Ga", "quadrupole_coupling_size_MHz": 20.5, "highest_NQR_line_MHz": 10.3}, "Al1": {"Vzz_1e21_V_per_m2": 2.01, "asymmetry": 0.2, "Vzz_axis": "at 33° to its shortest bond (to Ga)", "isotope": "27Al", "quadrupole_coupling_size_MHz": 7.12, "highest_NQR_line_MHz": 2.12}, "Al2": {"Vzz_1e21_V_per_m2": 1.85, "asymmetry": 0.33, "Vzz_axis": "along c", "isotope": "27Al", "quadrupole_coupling_size_MHz": 6.56, "highest_NQR_line_MHz": 1.93}, "Al3": {"Vzz_1e21_V_per_m2": 1.84, "asymmetry": 0.11, "Vzz_axis": "at 46° to its shortest bond (to Al)", "isotope": "27Al", "quadrupole_coupling_size_MHz": 6.51, "highest_NQR_line_MHz": 1.95}}}, "structure": {"cell": {"a": 5.577, "b": 11.169, "c": 3.954}, "sites": [["Ti", "4g", 0.2506, 0.1248, 0], ["Ga", "2b", 0, 0, 0.5], ["Al", "2d", 0, 0.5, 0.5], ["Al", "4g", 0.2491, 0.3742, 0], ["Al", "4h", 0.0009, 0.2501, 0.5]], "relaxed_in": "r²SCAN", "starting_structure": "a calculated one from the Alexandria database"}, "ground_state": {"method": "r²SCAN", "program": "dft", "energy_above_hull_meV_per_atom": 40, "magnetic_order": "none"}, "notes_on_the_results": {"notes": ["By Löwdin's projections, Al1's p orbital along the axis of Vzz holds 0.65 electrons, and the two across it 0.79 each on average; Al2's p orbital along the axis of Vzz holds 0.65 electrons, and the two across it 0.79 each on average; Al3's p orbital along the axis of Vzz holds 0.66 electrons, and the two across it 0.80 each on average. These counts move charge from anions to cations, so they compare only between sites with like neighbours, and to about 0.03 electron. In our tests an imbalance of under 0.2 electron followed the gradient poorly.", "At Ti and Ga, a coarser mesh of k-points may change the gradient by up to a quarter, or by 0.04 × 10²¹ V/m² where it is small."]}, "run_times": {"this_property": ["r²SCAN single point with electric field gradients, 2 runs (16 atoms): 9 s (704 k-points) and 9 s (378 k-points) on 16 vCPUs.", "r²SCAN single point (16 atoms, 378 k-points): 8 s on 16 vCPUs (AMD EPYC).", "Together these used 6.9 vCPU-minutes."]}}